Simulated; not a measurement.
{"formula": "ScNiRuIn", "space_group": "Pmmm", "property": "Mössbauer parameters", "of": {"nucleus": "99Ru"}, "method": {"name": "r²SCAN", "program": "dft", "known_error": "In our tests its isomer shifts missed 11 measured ones by 0.06 mm/s on average, of a range of 1.9."}, "notes": ["The parameters are for atoms at rest. Velocities are for the γ ray of 89.4 keV. The coupling is eQVzz, for the excited level's tabulated quadrupole moment Q of +231 mb (Stone, IAEA, INDC(NDS)-0833, 2021).", "The isomer shift is against Ru metal, from the density at the nucleus by a straight line that is fitted to the measured shifts of 11 sites. Four of those are complex ions, which we calculated in salts of our own choice. We haven't compared this nucleus's calculated couplings with measured ones.", "Spin–orbit coupling is left out, which can move the gradients at and beside In. In our tests it moved some heavy elements' by next to nothing, and Bi's in Bi₂Se₃ by over half.", "Where the asymmetry is near 1, the signs and Vzz's axis say little."], "structure": {"cell": {"a": 3.336, "b": 4.247, "c": 4.424}, "sites": [["Sc", "1a", 0, 0, 0], ["Ni", "1d", 0.5, 0, 0.5], ["Ru", "1f", 0.5, 0.5, 0], ["In", "1g", 0, 0.5, 0.5]], "relaxed_in": "r²SCAN", "starting_structure": "a calculated one from the Alexandria database"}, "values": {"sites": {"Ru": {"isomer_shift_mm_per_s": -0.46, "quadrupole_coupling_mm_per_s": 0.54, "Vzz_1e21_V_per_m2": 6.95, "asymmetry": 0.99}}}, "ground_state": {"method": "r²SCAN", "program": "dft", "energy_above_hull_meV_per_atom": 0, "magnetic_order": "none"}, "notes_on_the_results": {"notes": ["At Ru the asymmetry is so near 1 that the quadrupole coupling and Vzz have no sign.", "By Löwdin's projections, Ru's d orbitals hold 7.64 electrons, and dxy + dx²−y² − (dxz + dyz)/2 − dz² is −0.08, with z along the axis of Vzz. These counts move charge from anions to cations, so they compare only between sites with like neighbours, and to about 0.03 electron. A positive imbalance makes Vzz more positive, but uneven p orbitals, which aren't counted, often outweigh it."]}, "run_times": {"this_property": ["r²SCAN single point with electric field gradients, 2 runs (4 atoms): 16 s (6,188 k-points) and 46 s (15,552 k-points) on 16 vCPUs (AMD EPYC).", "r²SCAN single point (4 atoms, 3,388 k-points): 43 s on 4 vCPUs (AMD EPYC).", "Together these used 19 vCPU-minutes."]}}